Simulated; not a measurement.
{"conductor": "TaC (rock salt)", "boundary": "Σ11 (332)[1-10] symmetric tilt boundary", "disorientation_deg": 50.5, "series": ["The resistance of grain boundaries in TaC (rock salt): symmetric tilt about [1-10]", "The resistance of grain boundaries in TaC (rock salt): the misorientation of the (113) twin, on other planes through [1-10]", "The resistance of the Σ11 (332)[1-10] symmetric tilt boundary in cubic conductors"], "method": "Landauer transmission at zero bias between two semi-infinite perfect crystals, from plane-wave PAW DFT in our DFT code, in r²SCAN, PBEsol, LAK (the meta-GGA of Lebeda, Aschebrock and Kümmel) and PBEsol+SOC (with spin–orbit coupling), all on one structure. The junction's potential comes from a slab of 202 atoms, with about 15 Å or more of each crystal, k-points that span 57 Å or more, Fermi–Dirac occupations at 300 K and no search for lower electronic states. Each crystal's potential comes from a bulk run of its own. The plane waves fade out smoothly around 390 eV in r²SCAN, 390 eV in PBEsol, 570 eV in LAK and 390 eV in PBEsol+SOC. The conductance per area, G, is averaged over the electrons' energies at 300 K, with the atoms at rest, and is summed over 236 inequivalent k-points in r²SCAN, which the program refined. With G₁ and G₂ the perfect crystals' ballistic conductances, the specific resistance is 1/G − (1/G₁ + 1/G₂)/2, a formula that takes the arriving electrons' directions to be randomised. 1 fΩ m² is 10⁻¹⁵ Ω m². In r²SCAN, PBEsol, LAK and PBEsol+SOC we left out the program's second self-consistent run, at 300 K and on refined k-points.", "structure_found_by": "The clean boundary is flat, ordered and at 0 K. 2,812 trials on interatomic potentials, ranked by the learned potential PET-MAD, proposed its forms, at the crystal's own composition. r²SCAN relaxed the best in a periodic bicrystal, whose boundaries are about 12 Å apart, and this is the lowest that ended soundly, or the simplest that ties with it. It was then set between two perfect crystals at r²SCAN's lattice, which were held at the offset of that bicrystal's grains, and r²SCAN relaxed the 18 Å between them again, in a slab with about 7 Å or more of each.", "tests": "On 15 ordered grain boundaries in 11 conductors, 25 Å of each crystal in the slab changed the resistance by at most 0.5%. Relaxing a region about 10 Å thicker around each of those boundaries changed its resistance by at most 2%. As a second code, SIESTA with TBtrans repeated 200 of our smaller ordered boundaries in PBEsol, on the same structures and by the same formula. Of those, 95 had a guest, and 183 were drawn at random. It gave no result on 2 more. Our DFT code's whole resistance differed from SIESTA's by a median 1.3%, and by at most 20%.", "lab_check": "We found no usable measurement of the resistance of a boundary or fault in such a compound. On elemental metals' clean boundaries this method missed its lab check, as in earlier studies, since real polycrystals resisted up to several times as much.", "doubts": ["Some of these results are doubtful; see the notes after them."], "results": {"r²SCAN": {"specific_resistance_fOhm_m2": 1.93, "conductance_per_fOhm_m2": 0.356, "perfect_crystal's_ballistic_conductance_per_fOhm_m2": 1.13, "percent_of_channels_reflected": 68.6, "program's_estimate_of_the_k_sum's_error_in_the_conductance_percent": 0.7}, "PBEsol": {"specific_resistance_fOhm_m2": 1.87, "conductance_per_fOhm_m2": 0.3629, "perfect_crystal's_ballistic_conductance_per_fOhm_m2": 1.13, "percent_of_channels_reflected": 67.9, "program's_estimate_of_the_k_sum's_error_in_the_conductance_percent": 0.7}, "LAK": {"specific_resistance_fOhm_m2": 1.96, "conductance_per_fOhm_m2": 0.3526, "perfect_crystal's_ballistic_conductance_per_fOhm_m2": 1.14, "percent_of_channels_reflected": 69.0, "program's_estimate_of_the_k_sum's_error_in_the_conductance_percent": 0.7}, "PBEsol+SOC": {"specific_resistance_fOhm_m2": 1.85, "conductance_per_fOhm_m2": 0.3646, "perfect_crystal's_ballistic_conductance_per_fOhm_m2": 1.13, "percent_of_channels_reflected": 67.6, "program's_estimate_of_the_k_sum's_error_in_the_conductance_percent": 0.8}}, "range_across_methods_as_percent_of_their_mean": 5.4, "resistivity_that_one_such_boundary_across_a_line_every_10_nm_would_add_uOhm_cm": {"r²SCAN": 19.3, "PBEsol": 18.7, "LAK": 19.6, "PBEsol+SOC": 18.5}, "copper_calculated_likewise": {"boundary": "Σ5 (210)[001] symmetric tilt boundary", "specific_resistance_fOhm_m2": {"r²SCAN": 0.142, "PBEsol": 0.14, "LAK": 0.146}, "this_boundary's_over_that": {"r²SCAN": 14, "PBEsol": 13, "LAK": 13}}, "the_boundary": {"about": "In r²SCAN, for the clean boundary in the periodic bicrystal. A bond joins unlike atoms within 2.79 Å. An atom is disturbed if its neighbours lie, as a root mean square, over a tenth of the shortest bond from their places in either grain.", "lattice_constants_A": [4.462, 4.462, 4.462], "energy_J_m2": 2.079, "excess_volume_A3_per_A2": 0.17, "repeat's_area_A2": 46.7, "the_boundary's_plane_is": "no mirror or glide plane", "disturbed_atoms_per_nm2": 62.1, "net_bonds_missing_per_nm2": 10.7, "shortest_distances_A": {"bicrystal": {"C–C": 1.42, "C–Ta": 2.1, "Ta–Ta": 2.72}, "bulk": {"C–C": 3.16, "C–Ta": 2.23, "Ta–Ta": 3.16}}}, "its_electrons": {"method": "r²SCAN", "percent_reflected_at_0.15_eV_below_the_Fermi_level_at_it_and_0.15_eV_above": [70, 69, 67], "least_and_most_Bader_charge_e": {"between_the_crystals": {"C": [-2.03, -1.21], "Ta": [1.42, 2.09]}, "in_the_lower_crystal": {"C": -2.01, "Ta": 2.01}}}, "structure": {"repeat_in_the_plane_A": [[3.155, 0.0, 0.0], [0.0, 14.7983, 0.0]], "lower_crystal": {"fills_the_heights_below_A": 3.027, "vectors_A": [[-3.155, 0.0, 0.0], [0.0, -14.7983, 0.0], [1.5775, 2.6906, 0.4756]], "atoms_A": [["Ta", 1.578, 11.908, 2.314], ["C", 1.578, 11.235, 6.119]]}, "atoms_between_A": [["C", 1.578, 9.882, 3.251], ["Ta", 1.578, 2.484, 3.253], ["C", 0.0, 12.579, 3.732], ["Ta", 0.0, 5.186, 3.75], ["C", 1.578, 0.481, 4.217], ["Ta", 1.578, 7.87, 4.194], ["C", 0.0, 3.163, 4.684], ["Ta", 0.0, 10.555, 4.65], ["C", 1.578, 5.86, 5.173], ["Ta", 1.578, 13.263, 5.127], ["C", 0.0, 8.554, 5.653], ["Ta", 0.0, 1.146, 5.644], ["C", 1.578, 11.233, 6.107], ["Ta", 1.578, 3.824, 6.111], ["C", 0.0, 13.929, 6.595], ["Ta", 0.0, 6.52, 6.58], ["C", 1.578, 1.815, 7.075], ["Ta", 1.578, 9.212, 7.119], ["Ta", 0.0, 11.921, 7.544], ["C", 0.0, 4.491, 7.538], ["C", 1.578, 7.216, 8.03], ["Ta", 1.578, 14.637, 8.054], ["C", 0.0, 9.929, 8.443], ["Ta", 0.0, 2.483, 8.492], ["C", 1.578, 12.587, 8.909], ["Ta", 1.578, 5.199, 8.935], ["C", 0.0, 0.471, 9.51], ["Ta", 0.0, 7.93, 9.516], ["Ta", 1.578, 10.543, 9.942], ["C", 1.578, 3.133, 9.954], ["Ta", 0.0, 13.199, 10.304], ["C", 0.0, 5.763, 10.299], ["Ta", 1.578, 1.123, 10.931], ["C", 0.0, 9.462, 11.11], ["Ta", 0.0, 3.784, 11.434], ["C", 1.578, 12.015, 11.536], ["Ta", 1.578, 6.485, 11.589], ["C", 0.0, 8.202, 11.853], ["C", 0.0, 1.966, 12.527], ["C", 0.0, 0.548, 12.613], ["C", 1.578, 4.608, 12.707], ["Ta", 1.578, 13.714, 12.771], ["Ta", 0.0, 10.974, 12.783], ["Ta", 1.578, 8.301, 13.616], ["C", 0.0, 12.895, 13.989], ["Ta", 0.0, 5.577, 13.994], ["Ta", 1.578, 2.983, 14.209], ["C", 1.578, 10.322, 14.281], ["C", 0.0, 7.589, 14.905], ["Ta", 0.0, 0.201, 14.957], ["Ta", 1.578, 12.242, 15.356], ["C", 1.578, 4.879, 15.373], ["C", 0.0, 2.243, 15.668], ["Ta", 0.0, 9.629, 15.822], ["C", 1.578, 14.327, 16.285], ["Ta", 1.578, 6.921, 16.296], ["Ta", 0.0, 4.177, 16.724], ["C", 0.0, 11.621, 16.795], ["Ta", 1.578, 1.572, 17.176], ["C", 1.578, 8.931, 17.253], ["Ta", 0.0, 13.662, 17.686], ["C", 0.0, 6.237, 17.727], ["C", 1.578, 3.562, 18.178], ["Ta", 1.578, 10.956, 18.202], ["C", 0.0, 0.883, 18.633], ["Ta", 0.0, 8.271, 18.701], ["C", 1.578, 12.988, 19.129], ["Ta", 1.578, 5.563, 19.173], ["C", 0.0, 10.293, 19.617], ["Ta", 0.0, 2.875, 19.623], ["C", 1.578, 7.588, 20.093], ["Ta", 1.578, 0.2, 20.088], ["C", 0.0, 4.894, 20.576], ["Ta", 0.0, 12.307, 20.587]], "upper_crystal": {"fills_the_heights_above_A": 20.8, "vectors_A": [[3.155, 0.0, 0.0], [0.0, 14.7983, 0.0], [-1.5775, -2.6906, 0.4756]], "atoms_A": [["Ta", 1.578, 2.89, 14.379], ["C", 1.578, 3.563, 18.184]]}}, "notes_on_the_results": {"doubts": ["Few or none of the search's random starts led straight to this form, so a lower one may well exist.", "In the transmission's longer slab r²SCAN leaves a force of 0.27 eV/Å on a relaxed atom."]}, "run_times": ["r²SCAN relaxation between two leads, in our DFT code (134 atoms): 23 s on one H100.", "r²SCAN transmission in our DFT code (202 atoms): 127 s on one H100.", "PBEsol transmission in our DFT code (202 atoms): 118 s on one H100.", "LAK transmission in our DFT code (202 atoms): 174 s on one H100.", "PBEsol+SOC transmission in our DFT code (202 atoms): 763 s on one H100."]}